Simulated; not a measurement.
{"formula": "ZrIrPdGa", "space_group": "F-43m", "property": "Mössbauer parameters", "of": {"nucleus": "193Ir"}, "method": {"name": "r²SCAN", "program": "dft", "known_error": "In our tests its isomer shifts missed 7 measured ones by 0.12 mm/s on average, of a range of 2.5, but none was in an alloy."}, "notes": ["The parameters are for atoms at rest. They are calculated with harder PAW data than usual. Velocities are for the γ ray of 73 keV.", "The isomer shift is against Ir metal, from the density at the nucleus by a straight line that is fitted to the measured shifts of 7 sites. So few sites make the known error itself unsure, and five of them are complex ions, which we calculated in salts of our own choice.", "The values leave out spin–orbit coupling."], "structure": {"cell": {"a": 6.375}, "sites": [["Zr", "4a", 0, 0, 0], ["Ir", "4c", 0.25, 0.25, 0.25], ["Pd", "4d", 0.75, 0.75, 0.75], ["Ga", "4b", 0.5, 0.5, 0.5]], "relaxed_in": "r²SCAN", "starting_structure": "a calculated one from the Alexandria database"}, "values": {"sites": {"Ir": {"isomer_shift_mm_per_s": 0.91, "quadrupole_splitting_mm_per_s": 0}}}, "ground_state": {"method": "r²SCAN", "program": "dft", "energy_above_hull_meV_per_atom": 96, "magnetic_order": "none"}, "notes_on_the_results": {"notes": ["By Löwdin's projections, Ir's d orbitals hold 8.07 electrons. These counts move charge from anions to cations, so they compare only between sites with like neighbours, and to about 0.03 electron."]}, "run_times": {"this_property": ["r²SCAN single point with electric field gradients, 2 runs (4 atoms, 800 eV cutoff): 87 s (18×18×18 k-mesh) and 3.3 min (25×25×25 k-mesh) on 4 vCPUs (Intel Xeon).", "r²SCAN single point (4 atoms, 15×15×15 k-mesh): 24 s on 4 vCPUs (Intel Xeon).", "Together these used 21 vCPU-minutes."]}}